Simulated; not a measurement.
{"property": "core-level binding energies and their shifts (XPS)", "surface": "bare AlN(10-10)", "species": "AlMe2Cl (chlorodimethylaluminium), adsorbed whole. Its Al is bonded to 1 N of the surface; 1 of its C is bonded to 1 Al of the surface; its Cl is bonded to 1 Al of the surface.", "structure_from": "r²SCAN+rVV10 in our DFT code relaxed it, after a search with a learned potential. It's the lowest structure found in which the adsorbate stays whole, but the search also met a lower product of a reaction. In that functional it lies at -3.48 eV from the clean slab and the free adsorbate.", "series": ["Core levels after adsorption of the methylaluminium chlorides on bare AlN(10-10), changing the number of Cl", "Core levels after adsorption of compounds of Al on bare AlN(10-10), changing the ligands", "Core levels after adsorption of AlMe2Cl on the bare nonpolar faces of hexagonal semiconductors, changing the compound", "Core levels after adsorption of AlMe2Cl on AlN(10-10), changing how the surface is ended"], "slab": "The slab was cut from the bulk crystal, with 4 bilayers and a bare, relaxed back. The lowest 2 are held. Here its cell has 49 Al, 48 N, 2 C, 6 H and Cl in all, on 0.93 nm², which makes 1.08 of the added species per nm².", "definition": "A binding energy is the energy that takes one electron out of that atom's core shell, with the other electrons relaxed and the nuclei held, as in the main line of an X-ray photoelectron spectrum (XPS). It counts from the clean face's vacuum level, with the substrate's own lines held where they are on the clean face, as spectra are aligned in practice. A measured spectrum counts from the sample's Fermi level, and so lies several eV lower, so it's the distances between the lines here, the substrate's included, that compare with one. A shift is this line less the other, so that a positive one is a higher binding energy. Its initial-state part is the change in the depth of the shell's Kohn–Sham level without a hole, and its final-state part is the rest, which is negative where the hole is better screened. Satellites, multiplets and vibrations are left out.", "method": "Plane-wave PAW DFT in VASP 6.6.1, in r²SCAN, HSE06 and PBEsol, all on that one structure, with a cutoff of 450 eV, real-space projectors, Gaussian smearing of 0.05 eV, the Γ point, and the Coulomb kernel cut off across the vacuum. The PAW files are Al_GW, N_GW, C, H and Cl_GW. Each energy is the difference of two self-consistent total energies, with and without the hole (ΔSCF). The hole is spherical and has no spin, and the rest of the core is frozen. The runs have no spin. The electron leaves the slab. Our own classical correction turns the thin slab, with a hole in every cell, into a thick solid with one hole. It treats the hole as a charge in a layered dielectric (after Komsa and Pasquarello, Phys. Rev. Lett. 110, 095505, 2013), whose permittivity is the slab's own answer to a field in r²SCAN. With a hole the bands' fillings are held, with few or no empty bands, so VASP's warnings of too few bands and of their order are expected. The energy is minimised until a step gains under 3 meV, or for at most 16 steps (twice, if those still gain over 30), in PBEsol from the ground state's orbitals, and then in each other functional from the last one's. That aims at the state which grows out of the ground state, though where the hole pulls an empty level down, electrons can drift into it. Charges are Bader's, from critic2, and count the hole's own. They're only a rough guide to a shift, since a hole makes its atom's basin swell, and the border between two atoms of one element moves easily. So a species' gain of Bader electrons overstates what the hole draws from the slab, most of all where its atom is bonded to the surface. A bond here is a distance within about 0.4 Å of the sum of two covalent radii.", "scale": "The calculation gives only differences, so each functional is made to match one measured line of each element, which no shift depends on: Al 2p3/2 at 72.7 eV from the Fermi level in aluminium (as given by Preobrajenski et al., 2021), with HSE06 made to match r²SCAN on AlCl3 gas instead; Cl 2p3/2 at 207.39 eV in HCl gas (as given by Beach, 1985); C 1s at 290.84 eV in CH4 gas (as given by Wang and Chong, 2025); N 1s at 405.52 eV in NH3 gas (as given by Jana and Herbert, 2023). ", "known_errors": "Our lab check was on OH, water and small molecules on oxides, half of them on TiO₂. r²SCAN missed 14 measured shifts between two lines of one element in one sample by 0.30 eV on average, or 11% of their mean size (HSE06 by 0.31 eV and PBEsol by 0.29 eV), and by 1.1 at most, and had the right sign in 14 of the 14 of 0.2 eV or more. It missed 4 distances between lines of unlike elements by 0.34 eV on average, or 0.16% (HSE06 by 0.26 eV and PBEsol by 0.53 eV), and by 0.5 at most. That met our own marks. It had no case like this one, with such a species on this sort of substrate, so these values' errors may be larger. The scale of Al is set in a metallic crystal, and carries over to other materials less well. On such scales r²SCAN's binding energies of gases were off from measurements by -0.1 to +0.1 eV for Sn, -1.2 to -0.3 eV for Ti, -1.1 to -0.3 eV for Cr, +0.3 to +0.4 eV for Fe and +0.2 to +0.9 eV for Co (at most 0.3%), and no other element was tested. A distance between such a line and another element's has that error too, and shifts between like compounds should be surer. On the molecules by which we chose the PAW files, r²SCAN's shifts differed on average from those of all-electron PySCF, whose whole core relaxes, by 0.15 eV for Al (6%; 6 molecules; 0.09 eV in the final-state part alone), 0.09 eV for Cl (3%; 7 molecules; 0.03 eV in the final-state part alone), 0.05 eV for C (1%; 10 molecules; 0.03 eV in the final-state part alone) and 0.04 eV for N (1%; 8 molecules; 0.02 eV in the final-state part alone). In tests on a few insulators and semiconductors, a line moved by 0.03 eV on average and 0.16 at most with the holes twice as far apart, at the same coverage (21 holes, in PBEsol); by 0.03 eV on average and 0.10 at most with a thicker slab (9 holes, in PBEsol); by 0.01 eV on average and 0.08 at most with a finer k-mesh (15 holes, in PBEsol); by 0.03 eV on average and 0.13 at most with a cutoff of 600 eV and exact projectors (9 holes, in r²SCAN). Between our thin slabs of one compound, the distance of the substrate's own lines from each other varies by up to about 0.4 eV (0.7 in SrTiO₃). No shift of a surface species from a free molecule was checked against measurements, and such a one also has the error of the face's vacuum level. The lines are for this coverage, and include the field of the species in the other cells. In three PBEsol tests outside metals, a quarter of the coverage moved a line by 0.14 to 0.37 eV, or 14 to 27% of the species' change to the vacuum level. A line also depends on its structure: bonds 0.02 Å shorter moved one molecule's Hf 4f by 0.22 eV.", "substrate": {"about": "Its own lines are of a hole on one atom near the clean slab's middle, which is only 4 Å under its outermost atoms, moved by their initial-state shifts to the mean of that element's atoms there.", "binding_energy_eV": {"Al 2p3/2": {"r²SCAN": 77.53, "HSE06": 77.4, "PBEsol": 77.48}, "N 1s": {"r²SCAN": 401.11, "HSE06": 401.12, "PBEsol": 401.35}}, "electronic_permittivity_in_the_slab's_middle_in_r²SCAN": 4.3, "change_of_the_vacuum_level_from_the_clean_face's_in_r²SCAN_eV": -0.21}, "lines": [{"line": "Al 2p3/2", "atom": "Al1", "which_is": "Al in AlMe2Cl, bonded to 2 C and Cl, and to N of the surface", "atoms_like_it_with_itself": 1, "bond_lengths_ang": {"C": [1.94, 2.27], "Cl": [2.36], "surface N": [1.82]}, "height_over_the_clean_face's_outermost_heavy_atom_ang": 1.8, "binding_energy_eV": {"r²SCAN": 79.53, "HSE06": 79.52, "PBEsol": 79.36}, "shifts": [{"from": "the substrate's own line", "eV": {"r²SCAN": 2.0, "HSE06": 2.11, "PBEsol": 1.88}, "initial-state_part_in_r²SCAN_eV": 1.72, "final-state_part_in_r²SCAN_eV": 0.28}, {"from": "free AlMe2Cl's Al bonded to 2 C and Cl", "eV": {"r²SCAN": -0.92, "HSE06": -0.92, "PBEsol": -1.01}, "initial-state_part_in_r²SCAN_eV": 0.65, "final-state_part_in_r²SCAN_eV": -1.57}], "in_r²SCAN": {"bader_charge_without_and_with_the_hole_e": [2.32, 2.32], "species'_gain_of_bader_electrons_with_the_hole": 0.36, "correction_for_the_hole's_images_already_included_eV": 3.66}}, {"line": "Cl 2p3/2", "atom": "Cl2", "which_is": "Cl in AlMe2Cl, bonded to Al, and to Al of the surface", "atoms_like_it_with_itself": 1, "bond_lengths_ang": {"Al": [2.36], "surface Al": [2.36]}, "height_over_the_clean_face's_outermost_heavy_atom_ang": 2.1, "binding_energy_eV": {"r²SCAN": 204.83, "HSE06": 204.76, "PBEsol": 204.79}, "shifts": [{"from": "free AlMe2Cl's Cl bonded to Al", "eV": {"r²SCAN": -0.53, "HSE06": -0.56, "PBEsol": -0.58}, "initial-state_part_in_r²SCAN_eV": 1.03, "final-state_part_in_r²SCAN_eV": -1.56}], "in_r²SCAN": {"bader_charge_without_and_with_the_hole_e": [-0.86, -0.07], "species'_gain_of_bader_electrons_with_the_hole": 0.16, "correction_for_the_hole's_images_already_included_eV": 3.69}}, {"line": "C 1s", "atom": "C3", "which_is": "C in AlMe2Cl, bonded to 3 H and Al, and to Al of the surface", "atoms_like_it_with_itself": 1, "bond_lengths_ang": {"H": [1.09, 1.1, 1.11], "Al": [2.27], "surface Al": [2.09]}, "height_over_the_clean_face's_outermost_heavy_atom_ang": 2.1, "binding_energy_eV": {"r²SCAN": 289.3, "HSE06": 289.3, "PBEsol": 289.35}, "shifts": [{"from": "free AlMe2Cl's C bonded to 3 H and Al", "eV": {"r²SCAN": -0.6, "HSE06": -0.64, "PBEsol": -0.65}, "initial-state_part_in_r²SCAN_eV": 0.85, "final-state_part_in_r²SCAN_eV": -1.45}], "in_r²SCAN": {"bader_charge_without_and_with_the_hole_e": [-0.87, -1.46], "species'_gain_of_bader_electrons_with_the_hole": 0.17, "correction_for_the_hole's_images_already_included_eV": 3.71}}, {"line": "C 1s", "atom": "C4", "which_is": "C in AlMe2Cl, bonded to 3 H and Al", "atoms_like_it_with_itself": 1, "bond_lengths_ang": {"H": [1.09, 1.09, 1.1], "Al": [1.94]}, "height_over_the_clean_face's_outermost_heavy_atom_ang": 3.2, "binding_energy_eV": {"r²SCAN": 288.73, "HSE06": 288.76, "PBEsol": 288.81}, "shifts": [{"from": "free AlMe2Cl's C bonded to 3 H and Al", "eV": {"r²SCAN": -1.18, "HSE06": -1.18, "PBEsol": -1.18}, "initial-state_part_in_r²SCAN_eV": 0.05, "final-state_part_in_r²SCAN_eV": -1.23}], "in_r²SCAN": {"bader_charge_without_and_with_the_hole_e": [-0.72, -1.37], "species'_gain_of_bader_electrons_with_the_hole": 0.15, "correction_for_the_hole's_images_already_included_eV": 3.94}}, {"line": "Al 2p3/2", "atom": "Al5", "which_is": "surface Al bonded to 3 N, and to C of the species", "atoms_like_it_with_itself": 1, "bond_lengths_ang": {"N": [1.86, 1.87, 1.89], "species C": [2.09]}, "height_over_the_clean_face's_outermost_heavy_atom_ang": 0.0, "binding_energy_eV": {"r²SCAN": 78.31, "HSE06": 78.2, "PBEsol": 78.2}, "shifts": [{"from": "the substrate's own line", "eV": {"r²SCAN": 0.78, "HSE06": 0.8, "PBEsol": 0.72}, "initial-state_part_in_r²SCAN_eV": 0.65, "final-state_part_in_r²SCAN_eV": 0.13}], "in_r²SCAN": {"bader_charge_without_and_with_the_hole_e": [2.4, 2.61], "correction_for_the_hole's_images_already_included_eV": 3.41}}, {"line": "N 1s", "atom": "N6", "which_is": "surface N bonded to 3 Al, and to Al of the species", "atoms_like_it_with_itself": 1, "bond_lengths_ang": {"Al": [1.87, 1.89, 1.89], "species Al": [1.82]}, "height_over_the_clean_face's_outermost_heavy_atom_ang": 0.0, "binding_energy_eV": {"r²SCAN": 401.34, "HSE06": 401.37, "PBEsol": 401.56}, "shifts": [{"from": "the substrate's own line", "eV": {"r²SCAN": 0.23, "HSE06": 0.25, "PBEsol": 0.2}, "initial-state_part_in_r²SCAN_eV": 0.01, "final-state_part_in_r²SCAN_eV": 0.22}], "in_r²SCAN": {"bader_charge_without_and_with_the_hole_e": [-2.41, -1.78], "correction_for_the_hole's_images_already_included_eV": 3.43}}, {"line": "Al 2p3/2", "atom": "Al7", "which_is": "surface Al bonded to 3 N, and to Cl of the species", "atoms_like_it_with_itself": 1, "bond_lengths_ang": {"N": [1.78, 1.88, 1.89], "species Cl": [2.36]}, "height_over_the_clean_face's_outermost_heavy_atom_ang": 0.0, "binding_energy_eV": {"r²SCAN": 78.16, "HSE06": 78.06, "PBEsol": 78.07}, "shifts": [{"from": "the substrate's own line", "eV": {"r²SCAN": 0.63, "HSE06": 0.66, "PBEsol": 0.58}, "initial-state_part_in_r²SCAN_eV": 0.49, "final-state_part_in_r²SCAN_eV": 0.14}], "in_r²SCAN": {"bader_charge_without_and_with_the_hole_e": [2.38, 2.62], "correction_for_the_hole's_images_already_included_eV": 3.37}}], "agreement_of_the_functionals": {"shifts_whose_sign_they_agree_on": 8, "shifts_whose_sign_they_disagree_on": 0, "their_mean_span": "0.08 eV, or 9% of the shifts' mean size"}, "clean_face's_top_atoms'_binding_energies_in_r²SCAN_eV": ["N bonded to 3 Al, 0.0 Å deep: 400.17", "Al bonded to 3 N, 0.2 Å deep: 78.31", "Al bonded to 4 N, 0.8 Å deep: 77.14", "N bonded to 4 Al, 0.8 Å deep: 401.69"], "structure": {"about": "In Å, with z along the outward normal. The atoms with lines are numbered, and the rest of the species and the slab's nearest atoms follow.", "cell_ang": [[10.556, 0.0, 0.0], [-4.685, 8.773, 0.0], [0.0, 0.0, 24.0]], "atoms": ["Al1 0.00 0.00 0.00", "Cl2 -0.37 2.30 0.38", "C3 1.60 -1.57 0.33", "C4 -1.17 -0.65 1.40", "Al5 1.35 -1.51 -1.74", "N6 0.40 0.13 -1.77", "Al7 -1.05 2.99 -1.77", "H 1.84 -0.75 1.03", "H 2.60 -2.00 0.16", "H 1.07 -2.32 0.92", "H -1.32 -1.73 1.36", "H -2.15 -0.18 1.33", "H -0.77 -0.41 2.39", "N -1.90 4.56 -1.77", "N 2.98 -1.30 -2.61", "Al -1.24 -0.05 -2.64", "N 0.26 -2.76 -2.60", "N 0.63 3.08 -2.61", "Al 1.53 1.42 -2.56", "N -2.08 1.64 -2.59", "Al -0.81 5.79 -2.54", "Al -3.53 4.33 -2.53", "N -2.26 -1.30 -1.76", "N -0.93 -0.56 -4.43", "Al 0.33 3.63 -4.43", "N 1.79 0.90 -4.39", "Al -2.38 2.19 -4.42", "Al 1.65 4.45 -1.96", "Al 2.68 -0.77 -4.43", "Al -0.02 -2.23 -4.42", "Al 4.01 0.07 -1.98", "Al -3.80 1.55 -1.97", "Al -1.45 -2.86 -1.98", "N 3.16 1.60 -1.75", "N -0.54 5.30 -4.41", "N -3.28 3.84 -4.41", "N 0.84 6.01 -1.76"]}, "run_times": ["the ground state of a slab in VASP, in PBEsol and then r²SCAN and then HSE06, with its answer to a field (106 atoms): 573 s on 16 vCPUs (AMD EPYC).", "a core hole of a slab in VASP, in PBEsol and then r²SCAN and then HSE06, 7 runs (106 atoms): 236 to 480 s each on 16 vCPUs (AMD EPYC, Intel Xeon)."]}